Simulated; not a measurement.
{"formula": "Ca4NiZn", "space_group": "C2/c", "property": "magnetic ground state among collinear orders", "method": {"name": "r²SCAN", "program": "dft", "known_error": "On metals of V to Ni other than oxides and halides in our tests, it told rightly whether a magnet has a net moment or is an antiferromagnet in 82 of 96, made strong magnets' net moments 14% too large on average, and gave moments to 13 of 22 that have no magnetic order. Its competing phases and elements may have used any of our builds. Put on one zero, their energies agreed within 0.13 meV per atom in nine of ten, but about one magnetic run in fifty ended in another state."}, "notes": ["The moments are spins alone, and a site's is that within a sphere whose radius is about 0.4 of its atom's shortest bond.", "The polarisation is averaged over about 0.1 eV.", "Moments that are too large can reverse the polarisation's sign, as they do in iron.", "In our tests r²SCAN made most magnetic metals' net moments too large, a few by over half. A weak moment can be several times too large, and even a large one may not be real."], "caution": "Some of these results are doubtful; see the notes after them.", "values": {"magnetic_order": "ferromagnetic", "kind_of_order_is_decided_in_this_method": false, "net_moment_μB_per_formula_unit": 0.24, "magnetisation_T": 0.016, "site_moments_μB": {"Ni": 0.26, "Zn": 0.04}, "spin_polarisation_at_fermi_level_percent": 2, "list_of_orders": [{"order": "parallel spins (0.3 μB on only half of the Ni)", "energy_meV_per_magnetic_atom": -3.9}, {"order": "parallel spins", "energy_meV_per_magnetic_atom": 0}, {"order": "spins opposed in half of the Ni–Ni pairs at 7.93 Å", "energy_meV_per_magnetic_atom": 4.2}, {"order": "spins opposed in all of the Ni–Ni pairs at 7.93 Å", "energy_meV_per_magnetic_atom": 5.6}]}, "structure": {"cell": {"a": 9.286, "b": 13.657, "c": 6.452, "beta": 120.87}, "sites": [["Ca", "8f", 0.1192, 0.1743, 0.0881], ["Ca", "8f", 0.2095, 0.4373, 0.2905], ["Ni", "4e", 0, 0.0011, 0.25], ["Zn", "4e", 0, 0.6339, 0.25]], "relaxed_in": "r²SCAN", "starting_structure": "a calculated one from the Alexandria database"}, "ground_state": {"method": "r²SCAN", "program": "dft", "energy_above_hull_meV_per_atom": 67}, "notes_on_the_results": {"notes": ["By their coarse meshes of k-points, the list's energies can be several meV off.", "The magnetic order is undecided, since the lowest states are too close to rank with confidence. The values are for one of them. DFT often gives a metal weak moments that the real one lacks, so this one's may not be real.", "This is the lowest state found from ten collinear starts. The list's distances and energies, per Ni, are from rougher runs with fewer k-points, on the structure relaxed from parallel spins. With the full k-points, and relaxed only where that promised a gain, the best other state lies 2.5 meV per Ni higher. The list leaves out the state without moments, which lies at +11.9."]}}